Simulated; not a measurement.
{"formula": "Ca5C4S", "space_group": "Cm", "property": "plasma frequency and Fermi velocity", "method": {"name": "r²SCAN", "program": "The DFT code and BoltzTraP2 26.3.1", "known_error": "In our tests on 28 metals, its plasma frequencies missed the measured ones by 13% in the median and were mostly too high, most of all in the magnets Fe and FeSn, at 1.7 and 2.6 times the measured."}, "notes": ["BoltzTraP2 interpolated the bands from 765 irreducible k-points. The sums over the Fermi surface are at 300 K, without spin–orbit coupling. The plasma frequency is Drude's, unscreened. All electrons are taken to have one mean free path λ, which isn't calculated. Correlations that make electrons heavier are left out.", "These are the figures of the magnetic order that is given, and can change much with that order."], "caution": "The crystal's structure or ground state is in some doubt; see the notes after the results.", "structure": {"cell": {"a": 13.11, "b": 3.827, "c": 9.918, "beta": 114.17}, "sites": [["Ca", "2a", 0, 0, 0], ["Ca", "2a", 0.1712, 0, 0.7862], ["Ca", "2a", 0.3761, 0, 0.5706], ["Ca", "2a", 0.5923, 0, 0.3814], ["Ca", "2a", 0.7932, 0, 0.1644], ["C", "2a", 0.3498, 0, 0.0112], ["C", "2a", 0.4318, 0, 0.1372], ["C", "2a", 0.5335, 0, 0.815], ["C", "2a", 0.6192, 0, 0.9374], ["S", "2a", 0.2, 0, 0.2883]], "relaxed_in": "r²SCAN", "starting_structure": "a calculated one from the Open Quantum Materials Database"}, "values": {"plasma_frequency_eV": 1.6, "rms_fermi_velocity_1e5_m_per_s": 2.46, "resistivity_times_mean_free_path_1e-16_ohm_m2": 50.8, "lowest_plasma_frequency_eV": 0.86, "highest_plasma_frequency_eV": 1.87, "resistivity_times_mean_free_path_along_best_axis_1e-16_ohm_m2": 36.5, "resistivity_times_mean_free_path_along_worst_axis_1e-16_ohm_m2": 154, "spin_polarisation_of_current_percent": -14}, "ground_state": {"method": "r²SCAN", "program": "dft", "energy_above_hull_meV_per_atom": 119, "magnetic_order": "ferromagnetic", "kind_of_order_is_decided_in_this_method": false}, "notes_on_the_results": {"notes": ["The plasma frequency is 1.87 eV along b, 1.85 at 3° from a and 0.86 at 3° from the normal to the ab plane, with a root mean square of 1.60.", "The resistivity times λ is 36.5 × 10⁻¹⁶ Ω m² along b, 39.7 at 4° from a and 154 at 4° from the normal to the ab plane, with a harmonic mean of 50.8.", "The mean plasma frequency is 1.04 eV for the majority spin and 1.21 eV for the minority spin, which add in squares. In these sums the two spins have 0.16 and 0.21 states per eV and atom, with root-mean-square velocities of 2.47 and 2.46 × 10⁵ m/s. With one relaxation time, the current's spin polarisation is 14%, in favour of the minority spin.", "The remaining notes are on the crystal's structure and ground state.", "The magnetic order is undecided, since no order with opposed spins was tried. DFT often gives a metal weak moments that the real one lacks, so this one's may not be real."]}, "run_times": {"this_property": ["r²SCAN single point with band energies, 5 runs (10 atoms, 400 k-points, spin-polarised): from 52 s (bands at 111 k-points) to 79 s (bands at 320 k-points) on 16 vCPUs (AMD EPYC), summing to 5.4 min.", "BoltzTraP2, band interpolation and Boltzmann transport, 3 runs (10 atoms, 8 bands): from 4 s (111 irreducible k-points) to 4 s (765 irreducible k-points) on 4 vCPUs (AMD EPYC), summing to 12 s.", "Together these used 87 vCPU-minutes."]}}